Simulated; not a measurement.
{"formula": "FeAu2", "space_group": "I4/mmm", "property": "electric field gradients and quadrupole couplings", "method": {"name": "r²SCAN", "program": "dft", "known_error": "These runs use the DFT code's usual PAW data, as the ground state did."}, "notes": ["The gradients are for atoms at rest. Vzz is the tensor's principal value of largest size. A coupling is the size of eQVzz/h, for the isotope's tabulated quadrupole moment Q (Stone, IAEA, INDC(NDS)-0833, 2021).", "Spin–orbit coupling is left out, which can move the gradients at and beside Au. In our tests it moved some heavy elements' by next to nothing, and Bi's in Bi₂Se₃ by over half.", "The gradients are those of the magnetic state, whose order, uneven filling of the orbitals or slight distortion can give a site a gradient or an asymmetry that the structure's symmetry forbids. Where it makes a site's atoms differ, the largest is given. An NQR line leaves out the hyperfine field of that order, which would split it.", "The remaining notes are on the crystal's structure and ground state.", "r²SCAN puts the magnetic metals Cr, Fe and Co too low in energy beside many of their compounds, so one that has been made can seem unstable, most of all where that element is among its competing phases.", "r²SCAN can give a metal moments that are too large, or that the real one lacks, and can choose the wrong order."], "caution": "Some of these results are doubtful; see the notes after them.", "structure": {"cell": {"a": 2.839, "c": 11.892}, "sites": [["Fe", "2a", 0, 0, 0], ["Au", "4e", 0, 0, 0.3443]], "relaxed_in": "r²SCAN", "starting_structure": "a calculated one from the Alexandria database"}, "values": {"sites": {"Fe": {"Vzz_1e21_V_per_m2": 6.92, "asymmetry": 0.0}, "Au": {"Vzz_1e21_V_per_m2": 3.1, "asymmetry": 0.0, "Vzz_axis": "along c", "isotope": "197Au", "quadrupole_coupling_size_MHz": 41.0, "highest_NQR_line_MHz": 20.5}}}, "ground_state": {"method": "r²SCAN", "program": "dft", "energy_above_hull_meV_per_atom": 51, "magnetic_order": "antiferromagnetic"}, "notes_on_the_results": {"notes": ["At Au, a coarser mesh of k-points changes the gradient by 10%.", "By Löwdin's projections in the DFT code, Au's d orbitals hold 9.72 electrons, and dxy + dx²−y² − (dxz + dyz)/2 − dz² is 0.00, with z along the axis of Vzz. These counts move charge from anions to cations, so they compare only between sites with like neighbours, and to about 0.03 electron. A positive imbalance makes Vzz more positive, but uneven p orbitals, which aren't counted, often outweigh it.", "The gradient at Au is less sure than the known error says. Those of linear gold(I) were 11 to 38% too small, and those of square-planar gold(III) up to 1.9 mm/s off, most of all where the measured one is near zero.", "At Fe, a coarser mesh of k-points may change the gradient by up to a quarter, or by 0.04 × 10²¹ V/m² where it is small."]}, "run_times": {"this_property": ["r²SCAN single point with electric field gradients (6 atoms, 4,000 k-points, spin-polarised): 20 s on 16 vCPUs (Intel Xeon).", "r²SCAN single point with electric field gradients on a coarser k-mesh as a check (6 atoms, 1,936 k-points, spin-polarised): 99 s on 4 vCPUs (Intel Xeon).", "r²SCAN single point (6 atoms, 2,304 k-points, spin-polarised): 24 s on 16 vCPUs (Intel Xeon).", "Together these used 18 vCPU-minutes."]}}